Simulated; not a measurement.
{"formula": "SrCuPS4", "space_group": "I-4", "property": "infrared spectrum", "method": {"name": "r²SCAN+rVV10, from the harmonic vibrations at Γ and the Born charges, with the response to a field in r²SCAN", "program": "dft", "known_error": "In our tests of r²SCAN on 200 measured infrared and Raman lines of 41 crystals, half of the frequencies were within 1.6% and nine in ten within 7%, soft ones worst, but no intensity was compared with a measurement."}, "notes": ["By symmetry, the optical modes are 3A, seen in Raman spectra alone; and 5B + 5E, seen in both Raman and infrared spectra.", "Only a few kinds of bond are examined in naming a mode's motion, so it may also stretch others.", "The lines are at their harmonic, transverse frequencies. Stability away from Γ wasn't calculated. Intensities are areas, averaged over directions and for a mole of the formula as it's written. A relative one has the largest as 100, and is null where symmetry forbids the line. Brackets give the direction of the field that is absorbed. Only the main shares of the kinetic energy are given.", "The remaining notes are on the crystal's structure and ground state.", "r²SCAN+rVV10 puts Cu's and Ag's filled d levels too high, so such a compound's gap is typically 0.6 to 1.1 eV too narrow, and can close."], "structure": {"cell": {"a": 6.572, "c": 7.772}, "sites": [["Sr", "2a", 0, 0, 0], ["Cu", "2b", 0, 0, 0.5], ["P", "2c", 0, 0.5, 0.25], ["S", "8g", 0.1543, 0.2632, 0.3672]], "relaxed_in": "r²SCAN+rVV10", "starting_structure": "a calculated one from the Alexandria database"}, "values": {"infrared_active_lines": 10, "strongest_line_cm-1": 525, "its_intensity_km_per_mol": 1001, "total_intensity_km_per_mol": 1951, "highest_polar_longitudinal_frequency_cm-1": 553, "lines": [{"frequency_cm-1": 53, "symmetry": "E (⊥ c)", "relative_intensity": 6, "raman_active": true, "kinetic_energy": "S 81%"}, {"frequency_cm-1": 61, "symmetry": "B (∥ c)", "relative_intensity": 4, "raman_active": true, "kinetic_energy": "Sr 66%, Cu 24%"}, {"frequency_cm-1": 125, "symmetry": "E (⊥ c)", "relative_intensity": 4, "raman_active": true, "kinetic_energy": "Sr 49%, Cu 38%"}, {"frequency_cm-1": 130, "symmetry": "B (∥ c)", "relative_intensity": 7, "raman_active": true, "kinetic_energy": "Cu 52%, S 38%"}, {"frequency_cm-1": 132, "symmetry": "A", "relative_intensity": null, "raman_active": true, "kinetic_energy": "S 100%"}, {"frequency_cm-1": 198, "symmetry": "E (⊥ c)", "relative_intensity": 12, "raman_active": true, "kinetic_energy": "S 50%, Cu 24%"}, {"frequency_cm-1": 230, "symmetry": "B (∥ c)", "relative_intensity": 0, "raman_active": true, "kinetic_energy": "S 74%, P 26%"}, {"frequency_cm-1": 258, "symmetry": "A", "relative_intensity": null, "raman_active": true, "kinetic_energy": "S 100%"}, {"frequency_cm-1": 339, "symmetry": "E (⊥ c)", "relative_intensity": 34, "raman_active": true, "kinetic_energy": "S 81%"}, {"frequency_cm-1": 339, "symmetry": "B (∥ c)", "relative_intensity": 5, "raman_active": true, "kinetic_energy": "S 94%"}, {"frequency_cm-1": 411, "symmetry": "A", "relative_intensity": null, "raman_active": true, "kinetic_energy": "S 100%"}, {"frequency_cm-1": 477, "symmetry": "B (∥ c)", "relative_intensity": 22, "raman_active": true, "kinetic_energy": "P 56%, S 44%", "motion": "stretches P–S"}, {"frequency_cm-1": 525, "symmetry": "E (⊥ c)", "relative_intensity": 100, "raman_active": true, "kinetic_energy": "P 61%, S 39%", "motion": "stretches P–S"}]}, "ground_state": {"method": "r²SCAN+rVV10", "program": "dft", "energy_above_hull_meV_per_atom": 114, "magnetic_order": "none"}, "notes_on_the_results": {"notes": ["The Born charges, as means over directions and each element's atoms, are 2.45 for Sr, 0.57 for Cu, 2.73 for P and −1.44 for S. A line's dipole needn't follow from the mean Born charges, since their principal values run from 1.77 to 3.21 for P and from −2.19 to −0.80 for S."]}, "run_times": {"this_property": ["r²SCAN+rVV10 finite-difference Γ-point phonons with their ground state (7 atoms, 96 k-points): 22 s on 16 vCPUs (AMD EPYC).", "r²SCAN DFPT permittivity and Born charges with their ground state (7 atoms, 96 k-points, further k-points of its own for the field's response): 7 s on 16 vCPUs (AMD EPYC).", "Together these used 7.7 vCPU-minutes."]}}